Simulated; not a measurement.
{"formula": "MnTa2O6", "space_group": "Pbcn", "property": "effective masses", "method": {"name": "r²SCAN+U without spin–orbit coupling or phonons, as the bare bands' conductivity masses, averaged over each edge's carriers at 300 K", "program": "The DFT code and BoltzTraP2 26.3.1"}, "notes": ["A carrier's mass is the harmonic mean over directions.", "The distance to the next band is the least at one k-point, among the states within 0.1 eV of the edge.", "Spin–orbit coupling on its heavy atoms can change the masses markedly.", "The moments are held in their order, which a real crystal may have lost at 300 K. Another order, even of nearly the same energy, can halve or double a heavy mass.", "Values are capped at 50 mₑ. A heavier mass is only rough, and the interpolation's noise can make it far too light.", "These masses can depend strongly on the U, and with the same U two codes differed by a quarter in one of our tests. Real carriers in such a crystal may hop as small polarons, which are left out.", "Coordinates of k are in the reciprocal axes of the conventional cell.", "The remaining notes are on the crystal's structure and ground state.", "In our tests on oxides of divalent Mn or Ni, the gap in r²SCAN with a U was mostly too narrow, by up to 1.8 eV.", "r²SCAN+U can choose the wrong magnetic order, or give one to a crystal that really has none."], "caution": "Some of these results are doubtful; see the notes after them.", "values": {"electron_mass_mₑ": 3.1, "electron_masses_by_direction_mₑ": {"along c": 1.9, "along b": 2.7, "along a": 17}, "electron_density_of_states_mass_mₑ": 5.0, "effective_density_of_conduction_states_at_300_K_per_cm3": 2.8e+20, "conduction_bottom_at": "near k = (0, 0, 0.4)", "distance_to_the_next_conduction_band_of_its_spin_eV": 0.0, "hole_mass_mₑ": 21, "hole_masses_by_direction_mₑ": {"along c": 8.4, "along b": "over 50", "along a": "over 50"}, "hole_density_of_states_mass_mₑ": 18, "effective_density_of_valence_states_at_300_K_per_cm3": 1.9e+21, "valence_top_at": "zone-boundary point k = (0.5, 0, 0.5)", "distance_to_the_next_valence_band_of_its_spin_eV": 0.0}, "structure": {"cell": {"a": 14.458, "b": 5.787, "c": 5.091}, "sites": [["Mn", "4c", 0, 0.1732, 0.25], ["Ta", "8d", 0.1624, 0.3234, 0.7354], ["O", "8d", 0.0821, 0.1172, 0.5956], ["O", "8d", 0.0996, 0.4014, 0.0589], ["O", "8d", 0.2442, 0.3716, 0.4101]], "relaxed_in": "r²SCAN+U (U = 1.7 eV on Mn)", "starting_structure": "a measured one from the Crystallography Open Database"}, "ground_state": {"method": "r²SCAN+U", "program": "dft", "energy_above_hull_meV_per_atom": 0, "magnetic_order": "antiferromagnetic"}, "notes_on_the_results": {"notes": ["The valence band comes within 0.02 eV of its top at a point near k = (0, 0, 0.4) too.", "Holes, whose edge lies at the zone-boundary point k = (0.5, 0, 0.5): 8.44 mₑ along c, 79 along b and 95 along a, with a harmonic mean of 21.2. Their band comes within 0.02 eV of that edge at a point near k = (0, 0, 0.4), where the gap counts as direct. Their density-of-states mass, with all bands and valleys, is 17.7 mₑ. Two bands of one spin meet at the edge."], "on_the_method": {"known_error": "We have no test on magnets or on bands as narrow as its electrons' and holes', whose masses depend strongly on the functional and the U, and whose real carriers often hop as small polarons."}}, "run_times": {"this_property": ["r²SCAN+U single point with band energies, 7 runs (36 atoms, 100 k-points, spin-polarised): from 46 s (bands at 2 k-points) to 4.7 min (bands at 320 k-points) on 16 vCPUs (AMD EPYC), summing to 17 min.", "BoltzTraP2, band interpolation and Boltzmann transport (36 atoms, 24 bands, 367 irreducible k-points): 19 s on 4 vCPUs (AMD EPYC).", "Together these used 4.6 vCPU-hours."]}}